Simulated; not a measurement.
{"formula": "Tl8HfMo6O24", "space_group": "C2/m", "property": "band gap under pressure", "method": {"name": "r²SCAN, from cells of slightly less and more volume with the shape and atoms relaxed, at 0 K", "program": "dft", "known_error": "In our tests of r²SCAN on nine mostly stiff crystals without moments, the gap's dE/d ln V was on average 1.0 eV from the measured one and its dE/dP 7 meV per GPa, though a soft crystal's error per GPa can be many times that."}, "notes": ["The slopes leave out spin–orbit coupling, which can change them.", "The remaining notes are on the crystal's structure and ground state.", "In a wide-gap oxide of Ti, V, Nb, Ta, Mo or W, the gap in r²SCAN is typically 0 to 15% below the measured edge of absorption, by our tests.", "With spin–orbit coupling a gap in r²SCAN is usually too narrow, so it needn't be nearer the real one than the gap without."], "caution": "Some of these results are doubtful; see the notes after them.", "values": {"gap_slope_with_pressure_meV_per_GPa": null, "gap_slope_with_log_volume_eV": null, "least_direct_gap_slope_with_log_volume_eV": null, "hydrostatic_bulk_modulus_GPa": 21.8}, "structure": {"cell": {"a": 9.955, "b": 18.965, "c": 7.873, "beta": 108.49}, "sites": [["Tl", "4g", 0, 0.3351, 0], ["Tl", "4i", 0.2203, 0, 0.1485], ["Tl", "8j", 0.1898, 0.3238, 0.6071], ["Hf", "2c", 0, 0, 0.5], ["Mo", "4i", 0.3895, 0, 0.7152], ["Mo", "8j", 0.1021, 0.157, 0.795], ["O", "4i", 0.2176, 0, 0.5373], ["O", "4i", 0.3501, 0, 0.9164], ["O", "8j", 0.0096, 0.4256, 0.2979], ["O", "8j", 0.0139, 0.229, 0.2644], ["O", "8j", 0.0141, 0.0757, 0.6939], ["O", "8j", 0.1747, 0.1475, 0.0284], ["O", "8j", 0.2399, 0.1751, 0.7086]], "relaxed_in": "r²SCAN", "starting_structure": "a calculated one from the Materials Project"}, "ground_state": {"method": "r²SCAN", "program": "dft", "energy_above_hull_meV_per_atom": 0, "band_gap_eV": 3.68, "band_gap_with_spin_orbit_eV": 3.56, "magnetic_order": "none"}, "notes_on_the_results": {"notes": ["With 2% less and more volume (steps of 0.02 in ln V), and the shape and atoms relaxed, the pressure changes by +0.52 and −0.35 GPa, which is a bulk modulus of 21.8 GPa. Each 1% of volume changes a by 0.50%, b by 0.39% and c by 0.35%, and the angles too.", "The r²SCAN gap changes by −43 meV when squeezed and by +32 meV when stretched. Those make no single slope. The squeezed side alone gives a dE/d ln V of 2.17 eV and the stretched side 1.60, and neither counts as a result.", "The least direct gap changes by −43 meV when squeezed and by +32 meV when stretched. Those make no single slope. The squeezed side alone gives a dE/d ln V of 2.17 eV and the stretched side 1.60, and neither counts as a result.", "Its elastic constants didn't settle whether the structure is mechanically stable, and these results are for it with its symmetry kept.", "The remaining notes are on the crystal's structure and ground state.", "The ground state's band edges weren't searched for again with spin–orbit coupling, so its gap with that may be too wide."]}, "run_times": {"this_property": ["r²SCAN relaxation in a fixed cell, 9 runs (39 atoms, 60 k-points): from 35 s (2 steps) to 93 s (6 steps) on 16 vCPUs, summing to 9.8 min.", "r²SCAN single point with band energies, 3 runs (39 atoms, 20 k-points): from 18 s (bands at 23 k-points) to 20 s (bands at 22 k-points) on 16 vCPUs (AMD EPYC), summing to 58 s.", "Together these used 2.9 vCPU-hours."]}}